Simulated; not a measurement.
{"formula": "Sr2MgWO6", "space_group": "I4/m", "property": "Seebeck coefficient against doping and temperature", "of": {"carriers": "holes"}, "method": {"name": "Boltzmann equation at a constant relaxation time, on HSE06's bands with spin–orbit coupling, as our own script fitted them to its levels and r²SCAN's", "program": "The DFT code and BoltzTraP2 26.3.1"}, "notes": ["BoltzTraP2 interpolated the bands from 201 k-points that symmetry leaves distinct, and misses further points near the edges by about 1 meV.", "Each mass is that of one parabolic band with as many holes and the same conductivity or Seebeck coefficient.", "The values without an axis are for grains of all orientations side by side.", "While one sign of carrier conducts, the coefficient depends on how the relaxation time changes with energy, and not on its length. The second set of values has scattering in proportion to the density of states, which in doped crystals missed measurements by more, nearly always falling short, and sometimes had the wrong sign.", "Doping only moves the Fermi level in the static crystal's bands, which is crude at 10²¹ per cm³. Phonon drag and polarons are left out, and whether the crystal can be so doped or so heated isn't calculated.", "The remaining notes are on the crystal's structure and ground state.", "In a wide-gap oxide of Ti, V, Nb, Ta, Mo or W, the gap in r²SCAN is typically 0 to 15% below the measured edge of absorption, by our tests."], "caution": "Some of these results are doubtful; see the notes after them.", "structure": {"cell": {"a": 5.57, "c": 7.971}, "sites": [["Sr", "4d", 0, 0.5, 0.25], ["Mg", "2a", 0, 0, 0], ["W", "2b", 0, 0, 0.5], ["O", "4e", 0, 0, 0.259], ["O", "8h", 0.2238, 0.2946, 0]], "relaxed_in": "r²SCAN", "starting_structure": "a calculated one from the Materials Project"}, "values": {"net_doping_per_cm3": [1e+18, 1e+19, 1e+20, 1e+21], "seebeck_coefficient_microvolt_per_K": {"300 K": [737, 538, 340, 149], "600 K": [806, 608, 410, 214], "900 K": [844, 646, 448, 250]}, "seebeck_coefficient_with_scattering_by_density_of_states_microvolt_per_K": {"300 K": [713, 514, 317, 126], "600 K": [775, 577, 379, 182], "900 K": [812, 613, 415, 218]}, "seebeck_coefficient_by_axis_microvolt_per_K": {"a": {"300 K": [739, 541, 343, 154], "600 K": [815, 617, 419, 224], "900 K": [854, 656, 458, 260]}, "c": {"300 K": [734, 536, 338, 144], "600 K": [798, 599, 401, 204], "900 K": [834, 636, 438, 240]}}, "conductivity_over_relaxation_time_1e18_per_ohm_m_s": {"300 K": [0.014, 0.14, 1.4, 13], "600 K": [0.012, 0.12, 1.2, 12], "900 K": [0.011, 0.11, 1.1, 11]}, "conductivity_over_relaxation_time_by_axis_1e18_per_ohm_m_s": {"a": {"300 K": [0.0092, 0.092, 0.92, 9.1], "600 K": [0.0089, 0.089, 0.89, 8.8], "900 K": [0.0083, 0.083, 0.83, 8.1]}, "c": {"300 K": [0.022, 0.22, 2.2, 22], "600 K": [0.02, 0.2, 1.9, 19], "900 K": [0.017, 0.17, 1.7, 16]}}, "fermi_level_below_the_valence_band_top_eV": {"300 K": [-0.16, -0.1, -0.04, 0.03], "600 K": [-0.37, -0.25, -0.13, 0.0], "900 K": [-0.6, -0.43, -0.25, -0.06]}, "conductivity_mass_in_electron_masses": {"300 K": [2.1, 2.1, 2.1, 2.1], "600 K": [2.3, 2.3, 2.3, 2.3], "900 K": [2.5, 2.5, 2.6, 2.6]}, "seebeck_mass_in_electron_masses": {"300 K": [6.6, 6.6, 6.5, 6.0], "600 K": [5.6, 5.6, 5.6, 5.4], "900 K": [5.0, 5.0, 5.0, 4.9]}, "highest_power_factor_over_relaxation_time_1e10_W_per_m_K2_s": {"300 K": 29, "600 K": 55, "900 K": 67}, "doping_at_that_power_factor_per_cm3": {"300 K": 8e+20, "600 K": 1e+21, "900 K": 1e+21}, "seebeck_coefficient_at_that_power_factor_microvolt_per_K": {"300 K": 164, "600 K": 214, "900 K": 250}, "gap_of_these_bands_eV": 4.47}, "ground_state": {"method": "r²SCAN", "program": "dft", "energy_above_hull_meV_per_atom": 0, "magnetic_order": "none"}, "notes_on_the_results": {"notes": ["The bands are r²SCAN's, corrected by a fit to HSE06's own levels at 44 k-points. Near the edges the fit misses a point that is left out of it by about 2 meV, on average.", "The bands have a gap of 4.47 eV, against a gap of 3.43 eV in r²SCAN with spin–orbit coupling.", "Within 0.3 eV of their top, the valence bands have maxima at Γ (one valley, shared by 2 bands), at the zone-boundary point k = (0, 0, 1) (one valley, 0.09 eV lower) and at a point near k = (0, 0, 0.29) (2 valleys, 0.20 eV lower). Here k is in the reciprocal axes of the conventional cell. Valleys with a barrier of under 15 meV between them count as one.", "The highest power factor is sought among the dopings of 10¹⁷ to 10²¹ per cm³ that give the coefficient the carriers' own sign, and leave the Fermi level within 0.5 eV of the gap. At 600 and 900 K it is still rising at one of those limits."], "on_the_method": {"known_error": "In our only tests with gaps over 1 eV in r²SCAN, on three oxides and TiCoSb, whose gaps reach 2.2 eV, it fell short of all 14 measured coefficients, typically by a third."}}, "run_times": {"this_property": ["r²SCAN+SOC single point with band energies, 3 runs (10 atoms, 4×4×4 k-mesh): from 10 s (bands at 48 k-points) to 18 s (bands at 92 k-points) on 16 vCPUs (AMD EPYC), summing to 45 s.", "r²SCAN+SOC single point with band energies (10 atoms, 4×4×4 k-mesh, bands at 14 k-points): 19 s on 4 vCPUs (Intel Xeon).", "Gaussian-process model of a hybrid's correction to the bands, 3 runs: 2 s each on 4 vCPUs (AMD EPYC), summing to 6 s.", "HSE06+SOC single point with band energies, 2 runs (10 atoms, 4×4×4 k-mesh, light settings): 71 s (bands at 18 k-points) and 74 s (bands at 12 k-points) on 16 vCPUs (AMD EPYC).", "BoltzTraP2, band interpolation and Boltzmann transport (10 atoms, 12 bands, 201 irreducible k-points): 8 s on 4 vCPUs (AMD EPYC).", "BoltzTraP2, band interpolation and search for valleys (10 atoms, 12 bands, 201 irreducible k-points): 3 s on 4 vCPUs (AMD EPYC).", "Together these used 53 vCPU-minutes."]}}